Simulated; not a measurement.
{"formula": "Ag2PtI6", "space_group": "P-31m", "property": "Bader charges", "method": {"name": "r²SCAN+rVV10, with Bader's analysis of the density", "program": "our DFT code", "known_error": "In our tests on over 100 crystals, our DFT code's and VASP's mean charges of an element differed by 0.01 e in the median, and by about 0.3 e at most, in perchlorates, where our DFT code's match a calculation with all the electrons."}, "notes": ["A Bader charge is not an oxidation state: in a salt it's usually smaller, and in an alloy it also counts how the atoms share the space.", "Our own script averages the atoms' charges, and gives any maximum of the density on a bond between two like atoms of a non-metal or metalloid to those atoms.", "The values leave out spin–orbit coupling.", "The remaining notes are on the crystal's structure and ground state.", "r²SCAN+rVV10 puts Cu's and Ag's filled d levels too high, so such a compound's gap is typically 1 to 2 eV too narrow, and can close."], "values": {"mean_charges_e": {"Ag": 0.38, "Pt": 0.15, "I": -0.15}, "mean_basin_volumes_Å3": {"Ag": 20.6, "Pt": 18.6, "I": 41.3}}, "structure": {"cell": {"a": 7.253, "c": 6.808}, "sites": [["Ag", "2c", "1/3", "2/3", 0], ["Pt", "1a", 0, 0, 0], ["I", "6k", 0.3, 0, 0.2335]], "relaxed_in": "r²SCAN+rVV10", "starting_structure": "a calculated one, made by putting other elements into a structure from the Materials Project or the Crystallography Open Database and relaxing it with the learned potential PET-OMat"}, "ground_state": {"method": "r²SCAN+rVV10", "program": "our DFT code", "energy_above_hull_meV_per_atom": 7, "magnetic_order": "none"}, "run_times": {"this_property": ["Our DFT code, r²SCAN+rVV10 single point with Bader charges (9 atoms, 150 k-points): 40 s on 4 vCPUs (Intel Xeon)."]}}